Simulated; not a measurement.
{"formula": "AgZn2AlO4", "space_group": "I-42m", "property": "piezoelectric response", "method": {"name": "r²SCAN, from the Berry phases and stresses of strained cells, the Born charges and the vibrations at Γ, at 0 K", "program": "dft", "known_error": "In our tests of r²SCAN on three crystals like wurtzite, d₃₃ was 2 to 20% from the measured one, and a soft crystal's coefficients, or those whose electrons' and atoms' parts largely cancel, can be much further off."}, "notes": ["The coefficients are the independent ones of one domain, in Voigt's notation, with x along a and y in the plane of a and b. e is for a held strain, and d for a free crystal. Both change sign in the inverted crystal.", "The remaining notes are on the crystal's structure and ground state.", "r²SCAN puts Cu's and Ag's filled d levels too high, so such a compound's gap is typically 0.8 to 1.5 eV too narrow, and can close."], "structure": {"cell": {"a": 4.816, "c": 8.355}, "sites": [["Ag", "2a", 0, 0, 0], ["Zn", "4d", 0, 0.5, 0.25], ["Al", "2b", 0, 0, 0.5], ["O", "8i", 0.2025, 0.2025, 0.3679]], "relaxed_in": "r²SCAN", "starting_structure": "a calculated one from the Alexandria database"}, "values": {"largest_longitudinal_e_C_per_m2": 0.68, "largest_longitudinal_d_pC_per_N": 7.4, "largest_shear_d_pC_per_N": 13.9, "size_of_hydrostatic_d_pC_per_N": 0.0, "largest_longitudinal_g_mV_m_per_N": 86.1, "largest_thickness_coupling_k2_percent": 2.8, "largest_shear_thickness_coupling_k2_percent": 9.5, "largest_clamped_film_e31f_C_per_m2": 0.76, "largest_harvesting_figure_GPa": 7.0, "e_C_per_m2": {"e14": -0.56, "e36": -0.64}, "d_pC_per_N": {"d14": -13.9, "d36": -10.9}, "elastic_constants_GPa": {"C11": 186, "C12": 140, "C13": 126, "C33": 143, "C44": 40.6, "C66": 59.0}}, "ground_state": {"method": "r²SCAN", "program": "dft", "energy_above_hull_meV_per_atom": 91, "magnetic_order": "none"}, "notes_on_the_results": {"notes": ["The longitudinal e is largest in size along (x, y, z) = (0.58, 0.58, 0.58), at −0.68 C/m². Of that, +0.70 comes from the electrons with the atoms held, and −1.38 from the atoms' shifts.", "A plate's most nearly longitudinal thickness vibration has a coupling k² of up to 2.8%, with the plate's normal along (x, y, z) = (0.56, 0.56, 0.61). Along it, the static permittivity with the cell held is 9.0, and the stiffness against stretching is 204 GPa. A shear thickness vibration's k² is up to 9.5%, with the normal along the lattice's [110]. Its motion is along (x, y, z) = (0.00, 0.00, 1.00), with an e of 0.56 C/m² in size and a stiffness at zero field of 40.6 GPa. The static permittivity along that normal is 8.5.", "In a film that its substrate holds in the plane, the transverse coefficient e₃₁,f, which is the charge on its faces for a stretch in the plane, is up to 0.76 C/m² in size, with the film's normal along (x, y, z) = (0.58, 0.58, 0.57). With that normal, e₃₁,f is +0.76 C/m² for a stretch along (x, y, z) = (0.71, −0.71, 0.00), against +0.67 for one across that. Of the +0.76, −0.77 comes from the electrons with the atoms held, and +1.53 from the atoms' shifts. The harvesting figure e₃₁,f²/ε is up to 7.0 GPa, with the normal along (x, y, z) = (0.58, 0.58, 0.57), where the film's relative permittivity is 9.2.", "In size, the largest longitudinal d is 7.4 pC/N, along (x, y, z) = (0.58, 0.58, 0.58). The largest voltage coefficient g of a plate with electrodes on its faces, which is d over the free crystal's permittivity, both along its normal, is 86.1 mV m/N, along (x, y, z) = (0.58, 0.58, 0.56). The largest shear coefficient of any cut is 13.9 pC/N in size, with the field along a, and the shear in the plane normal to the field. The crystal isn't polar, so an equal pressure on all sides gives no polarisation."]}, "run_times": {"this_property": ["r²SCAN DFPT Γ-point phonons, permittivity and Born charges with their ground state (8 atoms, 245 k-points, further k-points of its own for the field's response): 37 s on 16 vCPUs (AMD EPYC).", "r²SCAN single point with Berry-phase polarisation, 5 runs (8 atoms, 7×7×7 k-mesh): 11 to 18 s each on 4 vCPUs (AMD EPYC), summing to 77 s.", "Together these used 15 vCPU-minutes."]}}